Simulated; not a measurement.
{"formula": "Cu2CdO4", "space_group": "I4_1/amd", "property": "electric field gradients and quadrupole couplings", "method": {"name": "r²SCAN", "program": "dft", "known_error": "In our tests on 74 crystals, 83 quadrupole couplings of various elements lay typically 10% from the measured ones, and within 25% four times in five, though small ones can be far off."}, "notes": ["The gradients are for atoms at rest. Vzz is the tensor's principal value of largest size. A coupling is the size of eQVzz/h, for the isotope's tabulated quadrupole moment Q (Stone, IAEA, INDC(NDS)-0833, 2021).", "The remaining notes are on the crystal's structure and ground state.", "The gap of an oxide of Zn, Cd, In or tetravalent Sn in r²SCAN is often half the real one."], "structure": {"origin_choice": 2, "cell": {"a": 5.452, "c": 11.532}, "sites": [["Cu", "8c", 0, 0, 0], ["Cd", "4b", 0, 0.25, 0.375], ["O", "16h", 0, 0.0279, 0.7609]], "relaxed_in": "r²SCAN", "starting_structure": "a calculated one from the Alexandria database"}, "values": {"sites": {"Cu": {"Vzz_1e21_V_per_m2": -16.0, "asymmetry": 0.21, "Vzz_axis": "along c", "isotope": "63Cu", "quadrupole_coupling_size_MHz": 85.3, "highest_NQR_line_MHz": 43.0}, "Cd": {"Vzz_1e21_V_per_m2": -10.3, "asymmetry": 0.0}, "O": {"Vzz_1e21_V_per_m2": -9.02, "asymmetry": 0.03, "isotope": "17O", "quadrupole_coupling_size_MHz": 5.58, "highest_NQR_line_MHz": 1.67}}}, "ground_state": {"method": "r²SCAN", "program": "dft", "energy_above_hull_meV_per_atom": 76, "magnetic_order": "none"}, "notes_on_the_results": {"notes": ["By Löwdin's projections, Cu's d orbitals hold 9.12 electrons, and dxy + dx²−y² − (dxz + dyz)/2 − dz² is −0.74, with z along the axis of Vzz. These counts move charge from anions to cations, so they compare only between sites with like neighbours, and to about 0.03 electron. A positive imbalance makes Vzz more positive, but uneven p orbitals, which aren't counted, often outweigh it.", "The remaining notes are on the crystal's structure and ground state.", "The crystal lies 76 meV per atom above another structure of this formula, one from the Materials Project in space group I4_1/a."]}, "run_times": {"this_property": ["r²SCAN single point with electric field gradients (14 atoms, 245 k-points): 11 s on 4 vCPUs (AMD EPYC).", "r²SCAN single point (14 atoms, 245 k-points): 11 s on 4 vCPUs (AMD EPYC).", "Together these used 88 vCPU-seconds."]}}